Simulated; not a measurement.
{"formula": "LaCuSnSe3", "space_group": "Pnma", "property": "Bader charges", "method": {"name": "r²SCAN, with Bader's analysis of the density", "program": "our DFT code", "known_error": "In our tests on over 100 crystals, our DFT code's and VASP's mean charges of an element differed by 0.01 e in the median, and by about 0.3 e at most, in perchlorates, where our DFT code's match a calculation with all the electrons."}, "notes": ["Sites are numbered by element in the order of the structure's list, and are given only where an element's atoms differ by 0.05 e or more.", "A Bader charge is not an oxidation state: in a salt it's usually smaller, and in an alloy it also counts how the atoms share the space.", "Our own script averages the atoms' charges, and gives any maximum of the density on a bond between two like atoms of a non-metal or metalloid to those atoms.", "The values leave out spin–orbit coupling.", "The remaining notes are on the crystal's structure and ground state.", "r²SCAN puts Cu's and Ag's filled d levels too high, so such a compound's gap is typically 0.6 to 1.1 eV too narrow, and can close."], "values": {"mean_charges_e": {"La": 1.82, "Cu": 0.39, "Sn": 0.97, "Se": -1.06}, "charges_of_unlike_sites_e": {"Se1": -1.07, "Se2": -0.98, "Se3": -1.12}, "mean_basin_volumes_Å3": {"La": 22.2, "Cu": 14.3, "Sn": 24.3, "Se": 29.9}}, "structure": {"cell": {"a": 8.445, "b": 4.279, "c": 16.669}, "sites": [["La", "4c", 0.2384, 0.25, 0.0401], ["Cu", "4c", 0.1231, 0.25, 0.3711], ["Sn", "4c", 0.1023, 0.25, 0.763], ["Se", "4c", 0.0151, 0.25, 0.5988], ["Se", "4c", 0.1886, 0.25, 0.2241], ["Se", "4c", 0.3784, 0.25, 0.435]], "relaxed_in": "r²SCAN", "starting_structure": "a calculated one from the Open Quantum Materials Database"}, "ground_state": {"method": "r²SCAN", "program": "our DFT code", "energy_above_hull_meV_per_atom": 58, "magnetic_order": "none"}, "run_times": {"this_property": ["Our DFT code, r²SCAN single point with Bader charges (24 atoms, 72 k-points): 17 s on 16 vCPUs (AMD EPYC)."]}}